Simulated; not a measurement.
{"formula": "FeRuTe4", "space_group": "P2/m", "property": "Seebeck coefficient against doping and temperature", "of": {"carriers": "electrons"}, "method": {"name": "Boltzmann equation at a constant relaxation time, on r²SCAN's bands with spin–orbit coupling", "program": "The DFT code and BoltzTraP2 26.3.1", "known_error": "In our tests on 18 doped crystals with gaps under 1 eV in r²SCAN, it missed 76 measured coefficients by 24 μV/K in the median, and nine in ten by under 100."}, "notes": ["BoltzTraP2 interpolated the bands from 441 k-points that symmetry leaves distinct, and misses further points near the edges by about 1 meV.", "The undoped values hang on the gap, and the coefficient above all on the assumption that electrons and holes have the same relaxation time. At 300 K they hold only for a perfect crystal, since a real one's defects can outnumber so few carriers.", "Each mass is that of one parabolic band with as many electrons and the same conductivity or Seebeck coefficient. Those are of the electrons alone, and count the undoped crystal's own among them.", "The values without an axis are for grains of all orientations side by side. In so low a symmetry the axes are the conductivity's principal ones, which are found anew at each doping and temperature.", "While one sign of carrier conducts, the coefficient depends on how the relaxation time changes with energy, and not on its length. The second set of values has scattering in proportion to the density of states, which in doped crystals missed measurements by more, nearly always falling short, and sometimes had the wrong sign.", "Doping only moves the Fermi level in the static crystal's bands, which is crude at 10²¹ per cm³. Phonon drag and polarons are left out, and whether the crystal can be so doped or so heated isn't calculated."], "caution": "Some of these results are doubtful; see the notes after them.", "values": {"net_doping_per_cm3": [1e+18, 1e+19, 1e+20, 1e+21], "seebeck_coefficient_microvolt_per_K": {"300 K": [-566, -372, -198, -92], "600 K": [50, -406, -322, -165], "900 K": [34, -55, -343, -209]}, "seebeck_coefficient_with_scattering_by_density_of_states_microvolt_per_K": {"300 K": [-476, -284, -116, -42], "600 K": [303, -102, -211, -83], "900 K": [212, 194, -120, -123]}, "seebeck_coefficient_by_axis_microvolt_per_K": {"best conducting": {"300 K": [-561, -366, -188, -81], "600 K": [-33, -425, -302, -146], "900 K": [103, -126, -335, -191]}, "second": {"300 K": [-567, -373, -198, -97], "600 K": [148, -368, -327, -172], "900 K": [-36, 21, -331, -228]}, "third": {"300 K": [-578, -386, -223, -107], "600 K": [40, -417, -356, -185], "900 K": [35, -54, -367, -214]}}, "conductivity_over_relaxation_time_1e18_per_ohm_m_s": {"300 K": [0.02, 0.2, 2.0, 20], "600 K": [0.13, 0.23, 2.0, 20], "900 K": [0.94, 0.91, 2.1, 19]}, "conductivity_over_relaxation_time_by_axis_1e18_per_ohm_m_s": {"best conducting": {"300 K": [0.033, 0.33, 3.2, 27], "600 K": [0.16, 0.32, 2.8, 26], "900 K": [1.0, 1.0, 2.7, 23]}, "second": {"300 K": [0.016, 0.16, 1.6, 16], "600 K": [0.14, 0.2, 1.6, 17], "900 K": [1.0, 0.94, 1.8, 17]}, "third": {"300 K": [0.011, 0.11, 1.1, 16], "600 K": [0.1, 0.16, 1.4, 17], "900 K": [0.79, 0.77, 1.7, 17]}}, "undoped_seebeck_coefficient_microvolt_per_K": {"300 K": 382, "600 K": 147, "900 K": 43}, "undoped_seebeck_coefficient_with_scattering_by_density_of_states_microvolt_per_K": {"300 K": 610, "600 K": 325, "900 K": 214}, "undoped_seebeck_coefficient_by_axis_microvolt_per_K": {"best conducting": {"300 K": 294, "600 K": 86, "900 K": 111}, "second": {"300 K": 507, "600 K": 228, "900 K": -26}, "third": {"300 K": 321, "600 K": 120, "900 K": 44}}, "undoped_conductivity_over_relaxation_time_1e18_per_ohm_m_s": {"300 K": 0.0011, "600 K": 0.14, "900 K": 0.94}, "undoped_conductivity_over_relaxation_time_by_axis_1e18_per_ohm_m_s": {"best conducting": {"300 K": 0.0013, "600 K": 0.16, "900 K": 1.0}, "second": {"300 K": 0.0012, "600 K": 0.16, "900 K": 1.0}, "third": {"300 K": 0.00072, "600 K": 0.11, "900 K": 0.8}}, "undoped_carriers_of_each_sign_per_cm3": {"300 K": 1.3e+16, "600 K": 2.1e+18, "900 K": 1.8e+19}, "fermi_level_above_the_conduction_band_bottom_eV": {"300 K": [-0.1, -0.04, 0.04, 0.17], "600 K": [-0.22, -0.15, -0.02, 0.14], "900 K": [-0.24, -0.22, -0.11, 0.1]}, "conductivity_mass_in_electron_masses": {"300 K": [1.4, 1.4, 1.4, 1.4], "600 K": [1.4, 1.4, 1.4, 1.4], "900 K": [1.5, 1.5, 1.5, 1.5]}, "seebeck_mass_in_electron_masses": {"300 K": [1.8, 1.8, 2.0, 3.3], "600 K": [2.7, 2.7, 2.8, 3.5], "900 K": [3.2, 3.2, 3.2, 3.5]}, "highest_power_factor_over_relaxation_time_1e10_W_per_m_K2_s": {"300 K": 17, "600 K": 54, "900 K": 83}, "doping_at_that_power_factor_per_cm3": {"300 K": 1e+21, "600 K": 1e+21, "900 K": 1e+21}, "seebeck_coefficient_at_that_power_factor_microvolt_per_K": {"300 K": -92, "600 K": -165, "900 K": -209}, "with_a_coefficient_of_at_least_100_microvolt_per_K": {"highest_power_factor_over_relaxation_time_1e10_W_per_m_K2_s": {"300 K": 16}, "doping_at_that_power_factor_per_cm3": {"300 K": 8e+20}, "seebeck_coefficient_at_that_power_factor_microvolt_per_K": {"300 K": -100}}, "gap_of_these_bands_eV": 0.39}, "structure": {"cell": {"a": 5.299, "b": 3.96, "c": 6.347, "beta": 90.15}, "sites": [["Fe", "1a", 0, 0, 0], ["Ru", "1h", 0.5, 0.5, 0.5], ["Te", "2m", 0.2161, 0, 0.3603], ["Te", "2n", 0.2732, 0.5, 0.8695]], "relaxed_in": "r²SCAN", "starting_structure": "a calculated one from the Open Quantum Materials Database"}, "ground_state": {"method": "r²SCAN", "program": "dft", "energy_above_hull_meV_per_atom": 20, "magnetic_order": "none"}, "notes_on_the_results": {"notes": ["The undoped crystal's own electrons and holes change the coefficient by 10 μV/K or more up to 10¹⁹ per cm³ at 600 K and up to 10²⁰ at 900 K, and the second set's often at heavier doping and lower temperature too. Those values, of which some even have their sign reversed, hang on the gap, and on giving electrons and holes the same relaxation time. r²SCAN usually makes a gap too narrow.", "The bands have a gap of 0.39 eV, against a gap of 0.43 eV without spin–orbit coupling.", "Within 0.3 eV of their bottom, the conduction bands have minima at the zone-boundary point k = (0, 0.5, 0.5) (one valley), at the zone-boundary point k = (0, 0.5, 0.5) (one valley, 0.08 eV higher) and at the zone-boundary point k = (0, 0, 0.5) (one valley, 0.19 eV higher). Here k is in the reciprocal axes of the conventional cell. Valleys with a barrier of under 15 meV between them count as one.", "The highest power factor is sought among the dopings of 10¹⁷ to 10²¹ per cm³ that give the coefficient the carriers' own sign, and leave the Fermi level within 0.5 eV of the gap. At 300, 600 and 900 K it is still rising at one of those limits. At 300 K its coefficient is under 100 μV/K in size, so the carriers' own conduction of heat would leave a poor thermoelectric.", "The remaining notes are on the crystal's structure and ground state.", "In r²SCAN, a gap as narrow as this crystal's is often half the real one, or less."]}, "run_times": {"this_property": ["r²SCAN+SOC single point with band energies, 3 runs (6 atoms, 144 k-points): from 16 s (bands at 91 k-points) to 43 s (bands at 306 k-points) on 16 vCPUs (Intel Xeon), summing to 78 s.", "BoltzTraP2, band interpolation and Boltzmann transport (6 atoms, 9 bands, 441 irreducible k-points): 6 s on 4 vCPUs (Intel Xeon).", "BoltzTraP2, band interpolation and search for valleys (6 atoms, 9 bands, 441 irreducible k-points): 4 s on 4 vCPUs (Intel Xeon).", "Together these used 21 vCPU-minutes."]}}